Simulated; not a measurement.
{"formula": "Ag4S2F", "space_group": "Cmcm", "property": "optical response and colour of a metal", "method": {"name": "r²SCAN", "program": "dft", "known_error": "In our tests on 21 metals, its reflectance near 633 nm missed the measured one by 4 percentage points in the median, but by 19 to 28 in copper, TiN and AuAl₂, and in an earlier test by 38 in VN."}, "notes": ["The spectrum is that of independent particles, without local fields or spin–orbit coupling. The free electrons' damping isn't calculated, but taken as 0.1 eV. The transitions between bands are smeared by 0.1 eV, and their lifetimes, which would smooth peaks and dips, are left out.", "A reflectance is a flat surface's at normal incidence, and the colour is that of its mirror reflection in daylight. They and ε are means over polarisations. The film is free-standing and has that mean ε, and the sunlight is AM1.5G. The sphere is far smaller than the wavelength, and a value for a range is a mean over photon energy. The dip is the lowest clear local minimum from 390 to 750 nm, and its place is only rough.", "The lowest plasmon is taken as the first energy at which ε₁ rises through zero with an ε₂ under 2, or under 5 if that zero is sharp."], "caution": "Some of these results are doubtful; see the notes after them.", "structure": {"cell": {"a": 3.611, "b": 8.637, "c": 15.964}, "sites": [["Ag", "4a", 0, 0, 0], ["Ag", "4c", 0, 0.4082, 0.25], ["Ag", "8f", 0, 0.3132, 0.6365], ["S", "8f", 0, 0.3947, 0.0948], ["F", "4c", 0, 0.1176, 0.25]], "relaxed_in": "r²SCAN", "starting_structure": "a calculated one from the Alexandria database"}, "values": {"unscreened_plasma_energy_of_free_electrons_eV": 2.84, "least_unscreened_plasma_energy_over_polarisations_eV": 0.66, "polarisation_of_plasmon_and_onset": "along a", "lowest_plasmon_eV": null, "interband_onset_eV": 0.59, "reflectance_percent": {"450 nm": 23, "550 nm": 17, "633 nm": 14, "650 nm": 18}, "permittivity_at_633_nm": {"ε1": 2.8, "ε2": 1.7}, "dip_in_reflectance": {"wavelength_nm": 620, "reflectance_percent": 14}, "interband_ε2": {"0.5 eV": 0.79, "0.75 eV": 8.0, "1 eV": 5.4, "1.25 eV": 5.0, "1.5 eV": 8.6, "2 eV": 1.5, "3 eV": 4.1, "5 eV": 5.8}, "colour_CIELAB": {"L*": 48, "a*": 1, "b*": -11, "C*": 11}, "sunlight_absorbed_by_an_opaque_piece_percent": 65, "daylight_through_a_10_nm_film_percent": 80, "width_of_hyperbolic_range_eV": 1.16, "absorption_of_a_small_sphere_in_water_um2_per_um3": {"400 to 700 nm": 9.5, "700 to 1350 nm": 15}, "mean_interband_ε2_from_800_to_2500_nm": 6.0}, "ground_state": {"method": "r²SCAN", "program": "dft", "energy_above_hull_meV_per_atom": 29, "magnetic_order": "none"}, "notes_on_the_results": {"notes": ["The free electrons' plasma energy is 2.84 eV (4.8 along a, 0.7 along b and 1.0 along c). The plasmon is given for light polarised along a, where the crystal conducts best. That polarisation's ε₁ first rises through zero at 1.88 eV, but with an ε₂ of 2.4 that is too damped to count as a plasmon. With such a loss a zero counts only if its width is under a fifth of its energy, and this one's width is 0.92 eV. That polarisation has no plasmon up to 22 eV. By axis, the lowest plasmons are: none under 8 eV (a zero at 1.88 eV is too damped) along a, none under 8 eV (a zero at 0.19 eV is too damped) along b and 1.89 eV (a zero at 0.22 eV is too damped) along c.", "Up to 8 eV, the mean ε₂ of the transitions between bands has local peaks of 8.5 at 0.8 eV, 8.7 at 1.5 eV, 7.9 at 3.8 eV and 6.3 at 4.8 eV. For light polarised along a, the ε₂ of the transitions between bands first reaches 1 at 0.59 eV.", "At 633 nm, by axis, ε is 0.42 + 2.4i along a, 6.6 + 1.7i along b and 1.4 + 1.1i along c. Depending on the polarisation, it reflects 18% along a, 20% along b and 5% along c, a contrast of 15 points.", "Between 0.5 and 5 eV, a small sphere of it in water absorbs with its most prominent peak at 1.47 eV, where its cross-section for each volume is 30 μm² per μm³ and ε is −3.5 + 2.1i for the polarisation that absorbs most. By 5 eV that cross-section has risen further, to 44. The sphere's plasmon needs ε₁ near −3.5 and a small ε₂.", "From 0.3 eV, the lowest energy that is looked at, to 1.46 eV the crystal is hyperbolic: ε₁ is negative for one polarisation and positive for another, and in both larger in size than ε₂. The loss matters least at 0.60 eV, where ε is −53 + 11i along a, 10 + 0.76i along b and 24 + 7.4i along c. Its upper end is set by the positive ε₁, and just beyond it ε is 9.1 + 9.2i along b.", "r²SCAN puts the filled d bands of Ag too high, so any transitions from them begin too low, in a true metal by some tenths of an eV. Its free electrons move almost only along one direction. Such a metal often opens a gap by a Peierls distortion, which needs a larger cell or less symmetry than the relaxation allows.", "The remaining notes are on the crystal's structure and ground state.", "The crystal's relaxation moved far from the starting structure."]}, "run_times": {"this_property": ["r²SCAN single point with independent-particle optics (14 atoms, 300 k-points, 170 bands, k·p interpolation between the k-points): 60 s on 16 vCPUs (Intel Xeon)."]}}